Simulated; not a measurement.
{"formula": "MgRu2O6", "space_group": "P321", "property": "surface energy and work function", "of": {"face": "(0 0 0 1)", "terminations": ["6 O (out of 9 O), with Mg2Ru3 at 1.06 Å beneath it as cut", "3 O (out of 9 O), with MgRu3 at 1.05 Å, 9 O at 2.13 Å and Mg2Ru3 at 3.21 Å beneath it as cut"]}, "method": {"name": "r²SCAN on a slab", "program": "dft", "known_error": "In our r²SCAN tests on four faces of Fe and Ni, work functions were 0.25 to 1.0 eV too low, and Fe's mean surface energy matched measurement; other magnets' are untested."}, "notes": ["The slab was started in the crystal's magnetic order, and no other was tried at the face.", "The surface stress is rough: in our test on one face of a metal, it went from 0.8 to 1.9 N/m with the mesh and the thickness.", "The moments are sizes, for each element's outermost atoms, however deep those lie. Each is within a sphere whose radius is about 0.4 of its atom's shortest bond, so a change in that bond at the face changes the value by that alone.", "The cut shares one plane's atoms unevenly between the two sides, and a face that ends in a whole plane can have very different values.", "The cut breaks 14.2 Ru–O (1.92 to 1.95 Å) bonds per nm², for the two new faces together.", "The slab's two sides differ, so its energy and stress are their means, and any pair of numbers is in the order of the terminations.", "The slab is bare and stoichiometric. A learned potential (PET-OMat) chose its cut and starting positions, from which r²SCAN relaxed it, with its middle held. A reconstruction may have been missed, and no other thickness was tried.", "The remaining notes are on the crystal's structure and ground state.", "Without a U, r²SCAN can turn an insulating oxide or halide with moments into a metal.", "r²SCAN can give a metal moments that are too large, or that the real one lacks, and can choose the wrong order."], "caution": "Some of these results are doubtful; see the notes after them.", "structure": {"cell": {"a": 8.559, "c": 4.312}, "sites": [["Mg", "1a", 0, 0, 0], ["Mg", "2d", "1/3", "2/3", 0.4974], ["Ru", "3e", 0.3438, 0, 0], ["Ru", "3f", 0.6775, 0, 0.5], ["O", "6g", 0.1029, 0.5583, 0.2504], ["O", "6g", 0.1107, 0.2307, 0.2436], ["O", "6g", 0.2157, 0.4357, 0.7435]], "relaxed_in": "r²SCAN", "starting_structure": "a calculated one from the Alexandria database", "slab": {"atoms": 81, "thickness_A": 12.9, "surface_cell": {"a": 8.56, "b": 8.56, "gamma": 120.0}}}, "values": {"mean_surface_energy_J_per_m2": 1.51, "work_function_eV": [6.79, 5.82], "mean_tensile_surface_stress_averaged_over_directions_N_per_m": -1.4, "outer_atoms_move_out_from_slab_middle_A": [{"O": 0.07}, {"O": 0.21}], "moment_within_spheres_of_topmost_atoms_μB": [{"Ru": 0.69}, {"Ru": 0.47}], "their_moment_within_spheres_in_the_crystal_μB": [{"Ru": 1.18}, {"Ru": 1.18}]}, "ground_state": {"method": "r²SCAN", "program": "dft", "energy_above_hull_meV_per_atom": 52, "magnetic_order": "ferrimagnetic"}, "notes_on_the_results": {"notes": ["Relaxing moves O atoms by up to 1.1 Å, so the values are of a face that has rearranged, and may no longer end as it was cut.", "The remaining notes are on the crystal's structure and ground state.", "The crystal lies 52 meV per atom above another structure of this formula, one from OQMD in space group P4_2/mnm.", "Its opposed Ru moments are equal, as in an antiferromagnet, and it counts as ferrimagnetic only because no symmetry relates their sites.", "The ground state leaves out spin–orbit coupling, which is strong on Ru, and can change or remove the moments, and with them the order and any gap."]}, "run_times": {"this_property": ["The learned potential PET-OMat, first guess at the structure, which DFT may not use (27 atoms): 14 s on 4 vCPUs (AMD EPYC).", "The learned potential PET-OMat, screening and relaxations of candidate slabs, 4 runs: from 83 s (at most 96 atoms, 1 face) to 5.7 min (at most 161 atoms, 7 faces) on 16 vCPUs, summing to 13 min.", "r²SCAN relaxation in a fixed cell, 4 runs (spin-polarised, cell with vacuum): from 4.0 min (81 atoms, 25 k-points, 7 steps) to 15 min (81 atoms, 20 k-points, 10 steps) on 16 vCPUs (Intel Xeon), summing to 37 min.", "r²SCAN single point, 7 runs (spin-polarised): from 2.1 min (27 atoms, 784 k-points) to 14 min (81 atoms, 42 k-points, cell with vacuum) on 16 vCPUs (Intel Xeon), summing to 48 min.", "Together these used 26 vCPU-hours.", "These runs were for 4 cuts of its faces together."]}}